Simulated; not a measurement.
{"formula": "Ag2Al2SeS3", "space_group": "C2", "property": "point defect", "of": {"defect": "Si on Al's site"}, "method": {"name": "DD-RSH-CAM supercell at one k-point, with the atoms held where r²SCAN left them after a search in PBEsol, and corrected for its size", "program": "VASP 6.6.1, with our DFT code for the band gap and the permittivities, and pydefect 0.10.1 for the correction", "known_error": "Seventeen donors' levels were 0.19 eV from measured ones on average, but the six deeper than 0.1 eV were 0.4 off and the worst 1.7."}, "notes": ["Charges from +1 to −1 were calculated, in a supercell of 48 atoms whose images lie 10.5 Å apart. There, at one mean-value k-point, away from Γ, VASP relaxed ten defect structures with PBEsol, and then, with r²SCAN, the best at each charge that the defect held. A relaxation stops, often at its first step in the second functional, once it is predicted to gain under 4 meV more in the first or 8 meV in the second, and that gain is counted. One that runs out of steps may have up to 50 meV left. The size correction (after Kumagai and Oba) uses a static permittivity of 7.7 to 8.0 by axis.", "VASP then ran DD-RSH-CAM on four of the defect's structures and on the perfect cell, with the atoms held. Those are the states that were stable in r²SCAN or might become so, and the hybrid hasn't tested any other charge. The valence-band top is the perfect cell's highest level, moved by r²SCAN's step from its k-point to the true top, and the gap of 3.6 eV is DD-RSH-CAM's by our DFT code. DD-RSH-CAM's share of exact exchange falls from 100% at short range to 18% at long range, which is the inverse of the crystal's electronic permittivity, and is half way between at 0.4 Å.", "Only the nearest neighbours are listed, so longer bonds may be left out.", "The remaining notes are on the crystal's structure and ground state.", "r²SCAN puts Cu's and Ag's filled d levels too high, so such a compound's gap is typically 0.6 to 1.1 eV too narrow, and can close."], "caution": "Some of these results are doubtful; see the notes after them.", "structure": {"cell": {"a": 11.923, "b": 5.751, "c": 5.847, "beta": 118.53}, "sites": [["Ag", "4c", 0.1339, 0, 0.871], ["Al", "4c", 0.127, 0.5177, 0.3822], ["Se", "2a", 0, 0.2957, 0], ["S", "2b", 0, 0.7198, 0.5], ["S", "4c", 0.2508, 0.267, 0.7026]], "relaxed_in": "r²SCAN", "starting_structure": "a calculated one from the Open Quantum Materials Database"}, "values": {"host_band_gap_eV": 3.57, "stable_charges": [1, -1], "transition_levels": [{"charges": "+1/-1", "above_valence_band_eV": 3.17, "below_conduction_band_eV": 0.39}]}, "ground_state": {"method": "r²SCAN", "program": "our DFT code", "energy_above_hull_meV_per_atom": 3, "magnetic_order": "none"}, "notes_on_the_results": {"notes": ["As the Fermi level rises through the gap, the defect's charge goes from +1 to −1. (+1/−1) lies 3.17 eV above the valence-band top and 0.39 eV below the conduction-band bottom. It takes more than one electron at once (negative U), and there the charge 0 lies 0.26 eV higher.", "Counting from the valence-band top, the study from r²SCAN's energies, in HSE06's gap of 2.9 eV, has (+1/0) at 2.55 eV; (0/−1) unsettled at 2.67 eV. That puts (+1/0) 0.36 eV below HSE06's conduction-band bottom. That study's energy at a charge of 0 isn't plain r²SCAN's, whose self-interaction tends to spread a carrier. The trapped electron's energy is taken from its orbital, as calculated in the same structure without that carrier. Not all of that study's levels are settled.", "At a charge of +1, it has 3 S at 2.16 Å and 1 Se at 2.29 Å, where Al had 3 S at 2.26 Å and 1 Se at 2.38 Å. At a charge of −1, it has 2 S at 2.28 Å, 1 Se at 2.45 Å and 1 Ag at 2.73 Å, where Al had 3 S at 2.26 Å and 1 Se at 2.38 Å (of which 1 S is now 3.76 Å away), and lies 1.6 Å off the site.", "With self-interaction taken out, the study in r²SCAN traps an electron 0.36 eV from the conduction-band bottom, at a charge of 0. Methods can differ by half an eV or more on such a carrier, even on one structure."]}, "run_times": {"this_property": ["Our DFT code, r²SCAN DFPT permittivity and Born charges with their ground state (8 atoms, 96 k-points, further k-points of its own for the field's response): 19 s on 16 vCPUs (AMD EPYC).", "Our DFT code, RPA@r²SCAN dielectric matrix at one q-point with its ground state (8 atoms, 4 k-points, 735 empty bands, 150 eV screening cutoff): 15 s on 16 vCPUs (AMD EPYC).", "Our DFT code, DD-RSH-CAM single point (8 atoms, 60 k-points): 66 s on 16 vCPUs (AMD EPYC).", "Our DFT code, DD-RSH-CAM's screened stand-in single point with band energies (8 atoms, 60 k-points, bands at 3 k-points): 76 s on 16 vCPUs (AMD EPYC).", "Our DFT code, r²SCAN single point (8 atoms, 60 k-points): 9 s on 4 vCPUs (AMD EPYC).", "Our DFT code, HSE06 single point with band energies (8 atoms, 60 k-points, bands at 3 k-points): 57 s on 16 vCPUs (AMD EPYC).", "Our DFT code, r²SCAN single point with band energies (8 atoms, 5×5×5 k-mesh, bands at 4 k-points): 13 s on 4 vCPUs (AMD EPYC).", "Our DFT code, r²SCAN DFPT Γ-point phonons, permittivity and Born charges with their ground state (8 atoms, 96 k-points, further k-points of its own for the field's response): 37 s on 16 vCPUs (AMD EPYC).", "pydefect, finite-size charge corrections, 17 runs: 2 to 3 s each on 4 vCPUs (AMD EPYC), summing to 41 s.", "Its runs, timed or not, include those on the perfect crystal, and the semilocal search for the defect's structures."]}}